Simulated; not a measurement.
{"film": "amorphous SiOₓ with x = 1.75", "gas": "HF", "method": "Plane-wave PAW DFT in VASP 6.6.1, at Γ, in fixed periodic cells with one neutral molecule or atom of the gas. The learned potential PET-MAD-S 1.6, with D3, proposed the sites and paths, and chose the optimiser's steps. Any structure here was then relaxed on r²SCAN+rVV10's own forces, with a cutoff of 400 eV and VASP's standard PAW datasets for most non-metals. Those settings also gave the vibrations, and leave multiple bonds such as N₂'s about 1% too long. Energies are single points at those structures, with more accurate datasets and a cutoff of 600 eV, in r²SCAN+rVV10, rev-vdW-DF2, PBE0-D3(BJ) and r²SCAN. The last lacks long-range dispersion, and any of them may prefer another site or path than the first's. Spin is assumed to be absent. Energies have no zero-point or thermal term, unless they say so.", "cells": "The film is modelled by 5 periodic cells, with no surface, which were chosen from 12 for a low energy and a wide gap. Each was built from chosen groups, with no dangling bond, by Wooten, Winer and Weaire's bond switching on our own rough springs, at a chosen 2.2 g/cm³, so its chemistry is assumed, and a deposited film has more defects. The learned potential PET-MAD-S 1.6 then relaxed each, with or without a brief anneal, and kept whichever of 30 or more local disturbances lowered it, and r²SCAN+rVV10 relaxed it to zero stress. This case tried 5 of them, with their atoms relaxed again in VASP.", "check_against_measurements": "This case has no verdict of its own. r²SCAN+rVV10's medians, with zero-point energy, were compared with measurements by marks that were set beforehand. Plain, melt-quenched amorphous SiO₂ passes, against silica glass. For He, Ne, H₂, O₂, Ar and N₂ the barriers to diffusion are off by 0.11 eV (14%) on average, and the permeabilities, at 200 to 1,000 °C, by a factor of 5. With Kr too, the permeabilities' activation energies are off by 0.16 eV (19%). Ar's barriers are too high, and O₂'s and N₂'s too low. SiO₂ of ordinary density that was built by bond switching is too open: its permeabilities are about 30 times too high, and their activation energies just miss their mark of 25%. A looser set of four barriers to diffusion, whose real films may differ from these cells, is off by 44%, and misses its mark of 35%. He's in amorphous ZrSiO₄ is within 1%, and water's is too low by under 10% in SiO₂ and by about a quarter in porous SiCOH, but H₂'s in hydrogenated carbon is six times too high. Against membranes that probably have pores or defects, with no mark, the activation energies of He and H₂ in SiC:H are six to eight times too high, and in the most methylated SiCOH, He's is about 20% too high and CO₂'s a third of the measured one. So a deposited film may pass a gas far more easily than these cells do.", "known_errors": "These are of the barrier to permeation in r²SCAN+rVV10, with percentages of the values' mean size. A case's cells scatter by 0.42 eV (37%) on average, as a standard deviation, so a median of five is itself rough. In cells of 22 films, nearly all of light elements, eight k-points or single points in a second code (our DFT code) each moved it by under 0.01 eV (under 1%) on average. Relaxing at the final settings moved it by 0.02 eV (1%), mostly through one cell that fell by a fifth. In the learned potential, eight copies of the cell with one molecule lowered it by 0.04 eV (3%) on average, and by up to 0.12 eV, in the 20 that converged. A harder search from another seed gave the same value, to 0.03 eV, in 24 of 28 cells, a lower one in two, a higher one in one, and no path in one. ", "film_alone": {"atoms_in_a_cell": {"Si": 40, "O": 70}, "density_g_per_cm3": 2.25, "median_gap_at_Γ_eV": {"r²SCAN+rVV10": 4.66, "rev-vdW-DF2": 4.25, "PBE0-D3(BJ)": 6.37, "r²SCAN": 4.71}}, "definitions": "A cell's path is the lowest that was found on which the gas can go on without end, in any one direction, through the periodic film. A window is a narrow place between two voids, and a top is a maximum of the energy along a path. The barrier to permeation is the highest top's energy minus the free gas's, and is negative where the whole path lies below that. The barrier to diffusion is that top's energy minus the cell's lowest site's, for a gas that has come to equilibrium among the sites. The gas has to stay whole, with no new covalent bond, though it may bind to a metal's ion, and H₂O, NH₃, HF and H₂ to any cation. Nothing here includes pinholes, cracks, grain boundaries, pores wider than a cell or transport after a reaction, any of which can carry far more in a real film. The potential searched the windows, dropping any hop in which the gas reacts, and it alone shows that a path joins up. DFT converged those of its tops that could be the highest, and their rivals, and then relaxed to both sides of the highest. A ring is a loop of the film's bonds at that top. The gas is followed in straight lines from the top to the minima on both sides, and may cross the smallest ring well before or after the top, which counts only if that ring is still whole. A larger ring is also named if one was found around the gas at the top. A top's lowest vibration is taken for the one along the path, and is left out. The gas's vibrations are harmonic, with the film held. One whose force constant is negative or under 0.05 eV/Å² is listed as soft, and is raised to that wherever it's used. The film's strain energy is that of its atoms as they stand, with the gas taken away, minus the relaxed film's. Two of the film's atoms count as bonded up to 0.33 Å beyond their covalent radii's sum, but not a metal to a metal, Si or Ge, nor two cations that only share an edge. A bond is listed as broken or made only if their distance also changes by more than 0.5 Å.", "cells_with_a_value": 5, "doubts": ["Some of these results are doubtful; see the notes after them."], "median_barrier_to_permeation_eV": {"r²SCAN+rVV10": 0.07, "rev-vdW-DF2": 0.26, "PBE0-D3(BJ)": 0.2, "r²SCAN": 0.22}, "methods_with_dispersion_agree_on_that": {"on_the_sign": true, "spread_eV": 0.19, "as_a_percent_of_r²SCAN+rVV10's": 271}, "median_barrier_to_diffusion_eV": {"r²SCAN+rVV10": 0.56, "rev-vdW-DF2": 0.66, "PBE0-D3(BJ)": 0.57, "r²SCAN": 0.57}, "r²SCAN+rVV10's_medians_with_the_gas's_zero-point_energy_eV": {"permeation": 0.15, "diffusion": 0.56}, "rough_permeability": {"about": "By transition-state theory at each cell's highest top alone: (kT/h) × (q_top/q_gas) × exp(−E/kT) × L²/(3V) ÷ RT. E is the barrier to permeation with no zero-point energy, L the path's repeat and V the cell's volume. q_top is the partition function of the gas's vibrations there, less the lowest, and q_gas the free ideal gas's in a unit volume, both from the bottoms of their wells. Every method takes r²SCAN+rVV10's vibrations. For a dilute gas, the flux through a film is this times the difference in pressure, divided by the thickness. It leaves out other paths and tops, tunnelling, the film's own motion and any change in the film on heating. It's therefore uncertain by a power of ten at best, and by many where the barrier is high, the film is cold or the cells differ. At 25 °C the median cell's lowest site would be half full at about 1e3 Pa, above which the gas isn't dilute and this may not hold.", "median_log10_of_mol_per_m_s_Pa": {"25 °C": {"r²SCAN+rVV10": -17.3, "rev-vdW-DF2": -20.5, "PBE0-D3(BJ)": -19.5, "r²SCAN": -19.9}, "200 °C": {"r²SCAN+rVV10": -16.5, "rev-vdW-DF2": -18.5, "PBE0-D3(BJ)": -17.9, "r²SCAN": -18.1}, "400 °C": {"r²SCAN+rVV10": -16.1, "rev-vdW-DF2": -17.5, "PBE0-D3(BJ)": -17.1, "r²SCAN": -17.2}, "900 °C": {"r²SCAN+rVV10": -15.6, "rev-vdW-DF2": -16.4, "PBE0-D3(BJ)": -16.1, "r²SCAN": -16.2}}, "r²SCAN+rVV10's_in_each_cell": {"25 °C": [-17.3, -12.4, -20.9, -10.1, -18.8], "200 °C": [-16.5, -13.3, -18.9, -11.4, -17.5], "400 °C": [-16.1, -13.8, -17.8, -11.9, -16.8], "900 °C": [-15.6, -14.1, -16.7, -12.4, -16.0]}}, "by_cell": {"cell 1": {"search": "The potential tried 71 windows and relaxed 16 hops among 79 sites, in 14,175 force calls. The path repeats after 11.7 Å. DFT was run at 2 of its 7 tops, and at 0 of rival paths.", "highest_top": {"energy_above_the_free_gas_eV": {"r²SCAN+rVV10": 0.07, "rev-vdW-DF2": 0.26, "PBE0-D3(BJ)": 0.2, "r²SCAN": 0.22}, "r²SCAN+rVV10": {"it_is": "a converged saddle", "zero-point_energy_above_the_free_gas's_eV": 0.08, "gas's_wavenumbers_per_cm": [150, 350, 660, 880, 3350], "gas's_bonds_Å": [0.96], "nearest_contacts_Å": "H···O 1.49, F···O 2.46, H···Si 2.51, H···O 2.51, F···O 2.62, H···Si 2.67", "gas's_Bader_charge": -0.06, "from_its_centre_to_the_untouched_film's_nearest_atom_Å": 1.97, "film's_largest_move_Å": "O 0.54", "film's_strain_energy_eV": 0.39, "film's_bonds_changed": "none", "gas's_atoms_from_its_centre_Å": "F 0.02 0.02 0.04; H -0.36 -0.44 -0.71", "film's_atoms_within_4_Å_of_that_centre": "O -0.83 -0.99 -2.01; O 0.32 -0.20 2.46; O 1.83 1.62 1.04; Si 0.41 -1.76 2.07; Si 0.80 1.34 2.28; O -0.77 -2.39 1.15; O -0.46 1.52 -2.26; O 1.83 -2.08 1.34; Si -1.29 0.31 -2.91; O -0.44 2.38 2.18; Si -0.07 -2.35 -2.56; O 0.94 -2.99 -1.50; O 0.27 3.59 -0.68; Si -0.19 3.10 -2.15; O -2.98 -2.50 -0.12"}}, "barrier_to_diffusion_eV": {"r²SCAN+rVV10": 0.56, "rev-vdW-DF2": 0.66, "PBE0-D3(BJ)": 0.57, "r²SCAN": 0.57}, "the_step_across_that_top_in_r²SCAN+rVV10": {"gas's_move_Å": 4.6, "film's_largest_move_Å": 0.1, "smallest_ring_found_that_the_gas_passes_through": "Si₁₀O₉", "top_above_the_minima_on_its_two_sides,_at_the_relaxations'_settings_eV": [0.46, 0.48]}}, "cell 2": {"search": "The potential tried 71 windows and relaxed 16 hops among 67 sites, in 10,824 force calls. The path repeats after 11.9 Å. DFT was run at 5 of its 10 tops, and at 0 of rival paths.", "highest_top": {"energy_above_the_free_gas_eV": {"r²SCAN+rVV10": -0.2, "rev-vdW-DF2": -0.07, "PBE0-D3(BJ)": -0.12, "r²SCAN": -0.08}, "r²SCAN+rVV10": {"it_is": "a converged saddle", "zero-point_energy_above_the_free_gas's_eV": 0.08, "gas's_wavenumbers_per_cm": [120, 240, 590, 740, 3630], "gas's_bonds_Å": [0.948], "nearest_contacts_Å": "H···O 1.66, H···Si 2.59, H···O 2.61, F···O 2.64, F···O 2.67, H···Si 2.90", "gas's_Bader_charge": -0.04, "from_its_centre_to_the_untouched_film's_nearest_atom_Å": 2.48, "film's_largest_move_Å": "O 0.19", "film's_strain_energy_eV": 0.11, "film's_bonds_changed": "none", "gas's_atoms_from_its_centre_Å": "F -0.01 0.02 0.04; H 0.13 -0.37 -0.81", "film's_atoms_within_4_Å_of_that_centre": "O 0.07 -1.22 -2.23; O 1.79 1.82 0.77; O 0.03 0.87 2.58; O -2.00 -1.86 -0.64; Si 1.55 1.34 2.29; Si -1.20 -2.25 -1.99; O 2.66 1.26 -1.54; O -2.55 -1.38 2.00; Si 2.47 2.48 -0.52; O 3.20 -1.38 -1.05; O 2.41 0.04 2.81; Si -3.02 -2.14 0.61; Si 0.89 -0.74 -3.59; Si 3.38 -0.10 -2.04"}}, "barrier_to_diffusion_eV": {"r²SCAN+rVV10": 0.35, "rev-vdW-DF2": 0.35, "PBE0-D3(BJ)": 0.27, "r²SCAN": 0.31}, "the_step_across_that_top_in_r²SCAN+rVV10": {"gas's_move_Å": 3.0, "film's_largest_move_Å": 0.1, "smallest_ring_found_that_the_gas_passes_through": "Si₈O₇", "top_above_the_minima_on_its_two_sides,_at_the_relaxations'_settings_eV": [0.14, 0.16]}}, "cell 3": {"search": "The potential tried 73 windows and relaxed 44 hops among 74 sites, in 28,081 force calls. The path repeats after 11.9 Å. DFT was run at 1 of its 4 tops, and at 4 of rival paths.", "highest_top": {"energy_above_the_free_gas_eV": {"r²SCAN+rVV10": 0.28, "rev-vdW-DF2": 0.39, "PBE0-D3(BJ)": 0.47, "r²SCAN": 0.45}, "r²SCAN+rVV10": {"it_is": "a converged saddle", "zero-point_energy_above_the_free_gas's_eV": 0.08, "gas's_wavenumbers_per_cm": [200, 390, 790, 980, 3010], "gas's_bonds_Å": [0.977], "nearest_contacts_Å": "H···O 1.42, H···Si 2.36, F···O 2.41, H···Si 2.49, H···O 2.58, F···Si 2.61", "gas's_Bader_charge": -0.07, "from_its_centre_to_the_untouched_film's_nearest_atom_Å": 2.0, "film's_largest_move_Å": "O 0.33", "film's_strain_energy_eV": 0.41, "film's_bonds_changed": "none", "gas's_atoms_from_its_centre_Å": "F 0.02 0.01 0.04; H -0.33 -0.22 -0.84", "film's_atoms_within_4_Å_of_that_centre": "O -0.47 -0.96 -2.05; O -1.13 0.76 2.02; Si 2.19 1.24 0.79; O 1.92 1.66 -0.77; Si 0.37 1.28 2.35; O 1.42 -2.28 -0.64; O 2.79 -0.28 0.65; Si 1.02 -1.70 -2.09; Si 2.28 -1.80 0.63; O -2.71 -1.20 -0.71; O 1.39 -2.06 1.96; O 2.07 -0.55 -2.46; Si -1.99 -1.59 -2.08; Si 2.13 1.09 -2.27; Si -2.72 0.65 2.15; O -1.66 1.95 -2.44; O 0.90 1.65 -3.16; Si -3.62 -0.89 0.61; O 0.92 0.50 3.66; O 0.09 2.84 2.73"}}, "barrier_to_diffusion_eV": {"r²SCAN+rVV10": 0.86, "rev-vdW-DF2": 0.85, "PBE0-D3(BJ)": 0.95, "r²SCAN": 0.88}, "the_step_across_that_top_in_r²SCAN+rVV10": {"gas's_move_Å": 5.7, "film's_largest_move_Å": 0.1, "smallest_ring_found_that_the_gas_passes_through": "Si₇O₅", "top_above_the_minima_on_its_two_sides,_at_the_relaxations'_settings_eV": [0.72, 0.79]}}, "cell 4": {"search": "The potential tried 73 windows and relaxed 125 hops among 74 sites, in 49,839 force calls. The path repeats after 11.6 Å. DFT was run at 11 of its 14 tops, and at 0 of rival paths.", "highest_top": {"energy_above_the_free_gas_eV": {"r²SCAN+rVV10": -0.25, "rev-vdW-DF2": -0.17, "PBE0-D3(BJ)": -0.15, "r²SCAN": -0.11}, "r²SCAN+rVV10": {"it_is": "a converged saddle", "zero-point_energy_above_the_free_gas's_eV": 0.03, "gas's_wavenumbers_per_cm": [70, 80, 170, 350, 3970], "gas's_bonds_Å": [0.935], "nearest_contacts_Å": "H···O 2.05, H···O 2.59, F···O 2.76, H···Si 2.78, H···Si 2.91, H···O 2.97", "gas's_Bader_charge": -0.02, "from_its_centre_to_the_untouched_film's_nearest_atom_Å": 2.72, "film's_largest_move_Å": "O 0.10", "film's_strain_energy_eV": 0.04, "film's_bonds_changed": "none", "gas's_atoms_from_its_centre_Å": "F 0.05 0.01 0.00; H -0.86 -0.19 -0.09", "film's_atoms_within_4_Å_of_that_centre": "O -2.62 0.14 0.91; O 2.08 1.37 1.29; O 1.71 -0.96 2.49; O 1.14 0.37 -2.98; O 0.23 -2.04 -2.48; O -1.35 -1.44 2.55; O -0.70 -3.10 0.63; Si -2.23 -0.10 2.48; O 1.08 3.16 -0.36; O -2.87 -1.00 -1.51; O -1.35 1.14 3.01; Si 2.20 0.56 2.67; Si 1.89 2.95 1.03; Si -3.63 -0.17 -0.33; Si 1.32 -1.20 -3.33; Si -0.91 -2.94 2.23"}}, "barrier_to_diffusion_eV": {"r²SCAN+rVV10": 0.43, "rev-vdW-DF2": 0.4, "PBE0-D3(BJ)": 0.39, "r²SCAN": 0.41}, "the_step_across_that_top_in_r²SCAN+rVV10": {"gas's_move_Å": 0.7, "film's_largest_move_Å": 0.2, "top_above_the_minima_on_its_two_sides,_at_the_relaxations'_settings_eV": [0.15, 0.02]}}, "cell 5": {"search": "The potential tried 73 windows and relaxed 46 hops among 70 sites, in 27,346 force calls. The path repeats after 11.8 Å. DFT was run at 4 of its 8 tops, and at 3 of rival paths.", "highest_top": {"energy_above_the_free_gas_eV": {"r²SCAN+rVV10": 0.16, "rev-vdW-DF2": 0.28, "PBE0-D3(BJ)": 0.3, "r²SCAN": 0.31}, "r²SCAN+rVV10": {"it_is": "a converged saddle", "zero-point_energy_above_the_free_gas's_eV": 0.08, "gas's_wavenumbers_per_cm": [180, 330, 650, 860, 3430], "gas's_bonds_Å": [0.957], "nearest_contacts_Å": "H···O 1.57, F···O 2.39, H···Si 2.49, F···Si 2.51, H···O 2.56, F···O 2.63", "gas's_Bader_charge": -0.04, "from_its_centre_to_the_untouched_film's_nearest_atom_Å": 2.09, "film's_largest_move_Å": "O 0.38", "film's_strain_energy_eV": 0.38, "film's_bonds_changed": "none", "gas's_atoms_from_its_centre_Å": "F -0.04 0.01 0.02; H 0.82 -0.20 -0.32", "film's_atoms_within_4_Å_of_that_centre": "O -1.37 1.50 1.33; O 2.00 -1.10 -0.84; Si -1.24 2.22 -0.12; O -0.26 -2.49 -0.67; O 0.28 2.54 -0.61; O -2.01 1.50 -1.39; Si 1.35 -2.60 -0.70; Si -1.81 -2.89 -0.36; O 0.50 1.63 -3.04; Si -2.67 0.91 2.13; O -3.31 -0.33 1.27; Si 3.00 -0.48 -2.00; Si 0.45 2.98 -2.16; O 3.52 0.91 -1.33; O 1.82 -3.44 0.59"}}, "barrier_to_diffusion_eV": {"r²SCAN+rVV10": 0.73, "rev-vdW-DF2": 0.73, "PBE0-D3(BJ)": 0.71, "r²SCAN": 0.72}, "the_step_across_that_top_in_r²SCAN+rVV10": {"gas's_move_Å": 3.6, "film's_largest_move_Å": 0.3, "smallest_ring_found_that_the_gas_passes_through": "Si₈O₇", "top_above_the_minima_on_its_two_sides,_at_the_relaxations'_settings_eV": [0.53, 0.16]}}}, "notes_on_the_results": {"doubts": ["In cell 5, r²SCAN+rVV10 confirmed no saddle at 1 of the path's tops, and slid well aside and below the proposal there, so the value may be too low."]}, "run_times": ["r²SCAN+rVV10 relaxation and vibrations of the free gas, in VASP (2 atoms): 341 s on 16 vCPUs (Intel Xeon).", "single points in r²SCAN+rVV10, then rev-vdW-DF2, then r²SCAN, then PBE0-D3(BJ), in VASP, 16 runs (2 to 112 atoms): 238 to 1,983 s each on 16 vCPUs (AMD EPYC, Intel Xeon).", "r²SCAN+rVV10 relaxation of the film alone, in VASP, 7 runs (110 atoms): 211 to 839 s each on 16 vCPUs (AMD EPYC, Intel Xeon).", "the search for sites and paths with the learned potential PET-MAD-S 1.6, 5 runs (112 atoms): 1,370 to 9,932 s each on 16 vCPUs (AMD EPYC, Intel Xeon).", "r²SCAN+rVV10 relaxation of the gas at a site, in VASP, 20 runs (112 atoms): 220 to 898 s each on 16 vCPUs (AMD EPYC, Intel Xeon).", "r²SCAN+rVV10 search for the saddle at a top, in VASP, 30 runs (112 atoms): 370 to 4,424 s each on 16 vCPUs (AMD EPYC, Intel Xeon).", "r²SCAN+rVV10 relaxations from both sides of the highest top, in VASP, 5 runs (112 atoms): 892 to 1,684 s each on 16 vCPUs (AMD EPYC, Intel Xeon).", "single points in r²SCAN+rVV10, in VASP, 10 runs (110 atoms): 280 to 609 s each on 16 vCPUs (AMD EPYC, Intel Xeon).", "r²SCAN+rVV10 vibrations of the gas in the held film, in VASP, 10 runs (112 atoms): 645 to 1,849 s each on 16 vCPUs (AMD EPYC, Intel Xeon)."]}